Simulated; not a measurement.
{"formula": "Ca2YNi9", "space_group": "R-3m", "property": "magnetocrystalline anisotropy and orbital moments", "method": {"name": "r²SCAN with spin–orbit coupling, in the projected form, by second variation, summed by tetrahedra, without the spins' canting", "program": "dft", "known_error": "On 20 ferromagnetic metals in our tests, given their measured structures and orders, it had the measured easy direction for 16 and the anisotropy constant within a factor of two for 10, but another order can reverse its sign. r²SCAN has no unique form for spins that can tilt. On 60 random magnets with small cells, in the DFT code but with smearing, older PAW data and coarser k-meshes, the spin–orbit part in its multicollinear form, which we trust less, differed from the projected form's by a median of 21%, and had the other sign for 6."}, "notes": ["These values belong to the calculated collinear order, which may well not be the real one, and another order would have others.", "The anisotropy is for 0 K, and includes the dipolar energy. We haven't tested the orbital moments against measurements.", "An element's sites are numbered as they come in the structure."], "caution": "The crystal's structure or ground state is in some doubt; see the notes after the results.", "structure": {"cell": {"a": 4.92, "c": 24.23}, "sites": [["Ca", "6c", 0, 0, 0.1412], ["Y", "3a", 0, 0, 0], ["Ni", "3b", 0, 0, 0.5], ["Ni", "6c", 0, 0, 0.3326], ["Ni", "18h", 0.1657, 0.8343, 0.4134]], "relaxed_in": "r²SCAN", "starting_structure": "a calculated one from the Open Quantum Materials Database"}, "values": {"anisotropy_constant_MJ_per_m3": 0.061, "anisotropy_energy_meV_per_magnetic_atom": 0.0072, "easy_axis": "c", "direction_is_clear_of_the_k_point_error": true, "spin_magnetisation_T": 0.17, "orbital_moments_μB": {"spins along c": {"Y": -0.004, "Ni1": 0.015, "Ni2": 0.022, "Ni3": 0.028}, "spins along a": {"Y": -0.003, "Ni1": 0.017, "Ni2": 0.027, "Ni3": 0.028}}}, "ground_state": {"method": "r²SCAN", "program": "dft", "energy_above_hull_meV_per_atom": 1, "magnetic_order": "ferromagnetic", "kind_of_order_is_decided_in_this_method": false}, "notes_on_the_results": {"notes": ["Spin–orbit coupling is added to the collinear state by second variation. In r²SCAN the spin moments within atomic spheres are Ca −0.05, Y −0.06, Ni1 0.22, Ni2 0.39, Ni3 0.38 μB.", "The easy axis is c. Spins at right angles to it, along a, cost 0.0072 meV per magnetic atom more, so K = 0.061 MJ/m³, to within about 0.014 from the k-points and how they are summed.", "In meV per magnetic atom, the energy along a less that along c is made of +0.0053 from spin–orbit coupling in second variation with smearing, +0.0017 from removing the smearing and +0.0002 from the dipolar fields between the atoms (without a sample's shape). Half the change in each element's spin–orbit energy is Ca +0.0000, Y +0.0003, Ni +0.0051. That splits what two elements cause together equally between them, and would add up to the first part if second order were exact.", "Orbital moments are means over a site's atoms, projected on orthogonalised (Löwdin) atomic orbitals, in second variation, and positive where parallel to the atom's spin.", "The anisotropy field 2|K|/M would be 0.90 T and the hardness 1.62, but no field, magnetic hardness or energy product is given as a value where μ₀M is under 0.2 T.", "The dipolar part is summed over the spin density of the run without spin–orbit coupling. It leaves out each atom's field on itself, taking an atom to be all the points that lie nearest to it.", "In its projected form, r²SCAN sees the spin density only along the direction that is being tested, so a tilt of the spins away from that direction has no exchange field. Symmetry lets the spins cant when they lie along some of these directions. The projected form leaves out the energy of that canting, which can exceed the whole anisotropy, and reverse its sign.", "The finest k-mesh has 2,048 points. The directions' energies are summed on it by tetrahedra, which have no smearing but converge more slowly with the k-mesh. The density, the spin and orbital moments and the elements' shares have a Gaussian smearing of 0.1 eV. The PAW data and the cutoff, of 528 eV, are the defaults of the DFT code.", "The remaining notes are on the crystal's structure and ground state.", "The magnetic order is undecided, since the lowest states are too close to rank with confidence. DFT often gives a metal weak moments that the real one lacks, so this one's may not be real."]}, "run_times": {"this_property": ["r²SCAN single point (12 atoms, 256 k-points, spin-polarised): 21 s on 4 vCPUs (Intel Xeon).", "NumPy and SciPy, dipolar sum over the spin density: 5 s on 4 vCPUs (Intel Xeon).", "r²SCAN single point with force-theorem magnetic anisotropy, continued from the converged state (12 atoms, 256 k-points, 2,048-point k-mesh for the non-self-consistent bands, spin-polarised): 4.2 min on 4 vCPUs (Intel Xeon).", "Together these used 18 vCPU-minutes."]}}